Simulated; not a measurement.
{"formula": "Y2Si(PO4)2(P2O7)", "space_group": "P2_12_12", "property": "lattice thermal conductivity", "of": {"temperature_K": 600}, "method": {"name": "the phonons' Boltzmann equation by relaxation times, with three-phonon and isotope scattering, and wave-like tunnelling between branches, on forces from r²SCAN", "program": "The DFT code and phono3py 4.13, with our own scripts for the force constants", "known_error": "In our tests near 300 K, some in PBEsol, crystals that were too anharmonic for this method or had imaginary modes came out at 0.3 to 4 times the measured value."}, "notes": ["The crystal is taken as perfectly ordered, and any mixing of its elements on one kind of site, as in a solid solution, would usually lower the conductivity, and greatly if their masses differ widely.", "An element's sites are numbered in the order in which the structure lists them.", "Wavevectors q are in the reciprocal axes of the conventional cell.", "The remaining notes are on the crystal's structure and ground state.", "The gap in r²SCAN is typically 20 to 30% too narrow, by our tests."], "caution": "Some of these results are doubtful; see the notes after them.", "values": {"conductivity_W_per_m_K": null}, "structure": {"cell": {"a": 7.008, "b": 16.356, "c": 5.461}, "sites": [["Y", "4c", 0.0938, 0.2837, 0.1324], ["Si", "2a", 0, 0, 0.5374], ["P", "4c", 0.088, 0.1692, 0.686], ["P", "4c", 0.1349, 0.4273, 0.6507], ["O", "2b", 0, 0.5, 0.5707], ["O", "4c", 0.0717, 0.0726, 0.7176], ["O", "4c", 0.0773, 0.7922, 0.8308], ["O", "4c", 0.0871, 0.1856, 0.4153], ["O", "4c", 0.093, 0.3981, 0.9033], ["O", "4c", 0.1226, 0.3656, 0.4512], ["O", "4c", 0.1645, 0.97, 0.3504], ["O", "4c", 0.2354, 0.6986, 0.1749]], "relaxed_in": "r²SCAN", "starting_structure": "a calculated one from the Materials Project"}, "ground_state": {"method": "r²SCAN", "program": "dft", "energy_above_hull_meV_per_atom": 11, "magnetic_order": "none"}, "notes_on_the_results": {"notes": ["The conductivity isn't settled, since the fitted force constants give imaginary phonons, among them one of 18i cm⁻¹ at q = (0, 1/3, 0) (in the Brillouin zone of P2_12_12), with 60% of its kinetic energy on O (14% on O6 and 14% on O1), 21% on Y and 15% on P, so the crystal may be unstable at 0 K in this method, though the error from the fit or the k-points can be as large in a soft mode.", "With the imaginary modes simply left out, phono3py gives 1.2 W/(m K) at 600 K, as a mean over directions, with principal values from 1.1 to 1.3. That is by relaxation times and tunnelling, and without four-phonon scattering. It may be far off, and counts as no value. In our test in DFT, five real crystals with modes of up to 110i cm⁻¹ came out at 0.3 to 1.9 times their measured conductivities.", "Its harmonic spectrum, by frozen waves, leaves it unsettled whether any mode is imaginary. The lowest came out at 14i cm⁻¹ at q = (0, 1/3, 0)."]}, "run_times": {"this_property": ["Drawing of randomly displaced supercells: 5 s on 4 vCPUs (Intel Xeon).", "r²SCAN single point, 74 runs: from 11 s (132 atoms, 2 k-points) to 66 s (220 atoms, 4 k-points) on 16 vCPUs (AMD EPYC), summing to 32 min.", "r²SCAN DFPT permittivity and Born charges with their ground state (44 atoms, 18 k-points, further k-points of its own for the field's response): 45 s on 16 vCPUs (AMD EPYC).", "phono3py, harmonic phonons, after a fit of force constants to given forces (44 atoms, 105 q-points): 11 min on 16 vCPUs (Intel Xeon).", "phono3py, phonon Boltzmann transport by relaxation times with three-phonon scattering, after a fit of force constants to given forces (44 atoms, 105 q-points): 14 min on 16 vCPUs (Intel Xeon).", "Together these used 15 vCPU-hours."]}}